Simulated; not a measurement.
{"formula": "Fr2LiCmI6", "space_group": "Fm-3m", "property": "band gap", "method": {"name": "HSE06, without phonons or spin–orbit coupling, but for the values that name the coupling", "program": "dft", "known_error": "We have no test on such magnets, and in our tests on four magnetic dioxides of actinides HSE06 missed the measured gap by 0.3 eV on average."}, "notes": ["Whether the gap is direct is judged in the zone of the magnetic cell, which is twice as large as the crystal's primitive cell and folds its bands.", "That is with the moments along c, and is only an estimate, since a magnet's band edges may be other states in the two methods.", "The remaining notes are on the crystal's structure and ground state.", "Nearly all the compounds of Cm and Fr from which the hull is built are copies of like elements' compounds, so a missing competing phase is likelier than usual.", "r²SCAN+rVV10 can choose the wrong magnetic order, or give one to a crystal that really has none."], "caution": "The crystal's structure or ground state is in some doubt; see the notes after the results.", "structure": {"cell": {"a": 11.983}, "sites": [["Fr", "8c", 0.25, 0.25, 0.25], ["Li", "4a", 0, 0, 0], ["Cm", "4b", 0.5, 0.5, 0.5], ["I", "24e", 0.2455, 0, 0]], "relaxed_in": "r²SCAN+rVV10", "starting_structure": "a guess, made by putting other elements into another crystal's structure, with its cell estimated from like compounds, by learned potentials and a fit to DFT's volumes"}, "values": {"band_gap_eV": 4.05, "gap_type": "direct", "least_direct_gap_eV": 4.05, "band_gap_with_spin_orbit_eV": 3.69}, "ground_state": {"method": "r²SCAN+rVV10", "program": "dft", "energy_above_hull_meV_per_atom": 0, "band_gap_eV": 2.79, "band_gap_with_spin_orbit_eV": 2.42, "magnetic_order": "antiferromagnetic", "kind_of_order_is_decided_in_this_method": false}, "notes_on_the_results": {"notes": ["The gap with spin–orbit coupling is HSE06's, less the 0.36 eV that the coupling takes from the gap in r²SCAN+rVV10 on this structure.", "The remaining notes are on the crystal's structure and ground state.", "The magnetic order is undecided, since the lowest states are too close to rank with confidence. The spins lie 8.5 Å or more apart and hardly couple, so they would be paramagnetic at all but the lowest temperatures.", "The ground state's band edges weren't searched for again with spin–orbit coupling, so its gap with that may be too wide."]}, "run_times": {"this_property": ["HSE06 single point (20 atoms, 4 k-points, spin-polarised): 3.4 min on 32 vCPUs (Intel Xeon)."]}}